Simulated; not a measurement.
{"formula": "FeRhF", "space_group": "P2/m", "property": "magnetocrystalline anisotropy and orbital moments", "method": {"name": "r²SCAN with spin–orbit coupling, by second variation with a local stand-in for r²SCAN's exchange–correlation kernel in the spins' response", "program": "dft", "known_error": "On 20 ferromagnetic metals in our tests, given their measured structures and orders, it had the measured easy direction for 15 and the anisotropy constant within a factor of two for 10, but another order can reverse its sign."}, "notes": ["The finest k-mesh has 2,240 points, with 90 empty bands and a smearing of 0.1 eV.", "The remaining notes are on the crystal's structure and ground state.", "Without a U, r²SCAN can turn an insulating oxide or halide with moments into a metal.", "r²SCAN can give a metal moments that are too large, or that the real one lacks, and can choose the wrong order."], "caution": "The crystal's structure or ground state is in some doubt; see the notes after the results.", "structure": {"cell": {"a": 4.475, "b": 2.858, "c": 5.813, "beta": 96.24}, "sites": [["Fe", "2m", 0.2605, 0, 0.7337], ["Rh", "2n", 0.2316, 0.5, 0.3771], ["F", "1a", 0, 0, 0], ["F", "1e", 0.5, 0.5, 0]], "relaxed_in": "r²SCAN", "starting_structure": "a calculated one from the Open Quantum Materials Database"}, "values": {"anisotropy_constant_MJ_per_m3": null}, "ground_state": {"method": "r²SCAN", "program": "dft", "energy_above_hull_meV_per_atom": 408, "magnetic_order": "antiferromagnetic"}, "notes_on_the_results": {"notes": ["None of the figures below is given as a value, since it is an oxide or a halide that comes out as a metal, which is often false and then spoils the anisotropy.", "Spin–orbit coupling is added to the collinear state by second variation. In r²SCAN the spin moments within atomic spheres are Fe ±3.33, Rh ±1.21 μB. The magnetic atoms are taken to be those of Fe and Rh.", "The easiest direction comes out as [0.80 0 1]. Spins along [1 0 −0.42] cost 0.172 meV per magnetic atom more, and along b, the hardest, 0.196. The barrier between the first two is K = 1.49 MJ/m³, to within about 0.08 from the k-points and their smearing.", "Orbital moments within atomic spheres, in second variation, with the spins along [0.80 0 1] and then along [1 0 −0.42], and positive where parallel to the atom's spin: Fe 0.056 and 0.053; Rh 0.082 and 0.080 μB.", "In the calculated order, spins are parallel out to 3.38 Å, and opposed in all of the Fe–Fe pairs at 3.57 Å and in none at 3.64 Å. The real crystal's pattern can be another.", "The remaining notes are on the crystal's structure and ground state.", "The ground state leaves out spin–orbit coupling, which is strong on Rh, and can change or remove the moments, and with them the order and any gap."]}, "run_times": {"this_property": ["r²SCAN single point with force-theorem magnetic anisotropy, 2 runs (12 atoms, 280 k-points, spin-polarised): 1.9 min and 8.3 min (2,240-point k-mesh for the non-self-consistent bands) on 16 vCPUs (Intel Xeon).", "pymatgen, Ewald sums of magnetic dipoles: 1 s on 4 vCPUs (AMD EPYC).", "Together these used 2.7 vCPU-hours."]}}